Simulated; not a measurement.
{"material": "amorphous Sb₂₀Ga₇Te₅₇.₇Se₁₅.₃", "family": "chalcogenide glasses", "design": {"Ge": 0, "As": 0, "Sb": 20, "Si": 0, "Ga": 7, "chalcogens": {"Te": 79, "Se": 21}}, "nominal_atomic_percent": {"Sb": 20, "Ga": 7, "Te": 57.67, "Se": 15.33}, "method": "A learned potential (a NEP fitted to r²SCAN-D3) cooled 16 melts of about 400 atoms from 1400 K at 0.5 K/ps in LAMMPS. The melts were cooled under 0.1 GPa, which was then released. The densities and neighbours are the potential's, at 300 K, over the 16 that stayed amorphous. The mean coordination counts an atom's neighbours, which lie within 1.18 times the sum of the covalent radii. The neighbours are counted in the same way. The rest are means over small cells, which the potential quenched faster. r²SCAN-D3 in the DFT code relaxed the atoms without spin, in a cell whose volume the potential had set, and HSE06 was run on the result. A gap lies between a cell's highest filled and lowest empty levels at Γ. The gap without tail states leaves about four orbitals per hundred atoms out of each band. The formation energy is from the elements' crystals, with no correction. The quench is many orders of magnitude faster than any real melt's, and the glass has no hydrogen or pores, so a deposited film may be denser or lighter. This composition may crystallise or unmix when it is really melted. In tests r²SCAN-D3 lowered the potential's resting cells by 20 to 75 meV/atom, so the potential's structures are approximate. No glass with Sb and without Ge was compared with measurements. In such selenides this potential has given Sb four Se at 2.72 Å, where measured Ge–Ga–Sb–Se glasses have three at 2.58 Å, so this network may be its artefact.", "check_against_measurements": {"summary": "This method's density was compared with 44 bulk chalcogenide glasses. It was 5% low on average and 12% low at worst, and a change between any two was off by 4.4% (root mean square). Between like glasses of one series it did no better than keeping the volume of an atom constant. The error follows the composition, for a reason that is unchecked. Ge–As–Se glasses with at most 25% Ge and at least 60% Se were 6 to 10% too light and GeS₂ 12%, while selenides with 33 to 40% Ge were within 2%, glasses with Ga within about 3%, and tellurides 0 to 5% too light. The number density is the same quantity over the known mean mass, so it has the same errors. No deposited film was compared, and nor was any gap, formation energy or coordination number.", "properties": {"density": {"bar": "met", "least_change_taken_as_resolved": "13%"}, "number density": {"bar": "met", "least_change_taken_as_resolved": "13%"}}}, "density_g_per_cm3": {"mean": 5.723, "standard_error": 0.006}, "atoms_per_nm3": {"mean": 29.987, "standard_error": 0.032}, "mean_coordination": {"mean": 2.889, "standard_error": 0.014}, "formation_energy_ev_per_atom": {"mean": -0.077, "standard_error": 0.004}, "r2scan_gap_ev": {"mean": 0.415, "standard_error": 0.096}, "r2scan_gap_without_tail_states_ev": {"mean": 0.997, "standard_error": 0.026}, "hse06_gap_ev": {"mean": 0.593, "standard_error": 0.124}, "hse06_gap_without_tail_states_ev": {"mean": 1.302, "standard_error": 0.031}, "each_glass_density_g_per_cm3": [5.669, 5.721, 5.709, 5.757, 5.744, 5.741, 5.697, 5.741, 5.7, 5.722, 5.731, 5.699, 5.741, 5.743, 5.75, 5.698], "neighbours": {"Ga": {"Sb": {"number": 0.002, "distance_angstrom": 2.842}, "Se": {"number": 2.217, "distance_angstrom": 2.428}, "Te": {"number": 1.781, "distance_angstrom": 2.657}}, "Sb": {"Ga": {"number": 0.001, "distance_angstrom": 2.842}, "Sb": {"number": 0.022, "distance_angstrom": 2.984}, "Se": {"number": 0.937, "distance_angstrom": 2.724}, "Te": {"number": 2.97, "distance_angstrom": 2.988}}, "Se": {"Ga": {"number": 1.012, "distance_angstrom": 2.428}, "Sb": {"number": 1.222, "distance_angstrom": 2.724}, "Te": {"number": 0.108, "distance_angstrom": 2.71}}, "Te": {"Ga": {"number": 0.216, "distance_angstrom": 2.657}, "Sb": {"number": 1.03, "distance_angstrom": 2.988}, "Se": {"number": 0.029, "distance_angstrom": 2.71}, "Te": {"number": 1.263, "distance_angstrom": 2.926}}}, "small_cells": {"asked": 6, "relaxed": 6, "with_hse06": 6, "whose_relaxation_ended_early": 0, "with_crystalline_order": 0}, "run_times": ["a learned potential's quench at 0.5 K/ps in LAMMPS, 4 melts to a run, 4 runs (399 to 402 atoms): 7,557 to 7,619 s each on 4 vCPUs (Intel Xeon).", "a learned potential's quench of 6 small cells in LAMMPS (80 atoms): 214 s on 4 vCPUs (AMD EPYC).", "r²SCAN-D3 relaxation, 6 runs (80 to 83 atoms): 333 to 869 s each on 16 vCPUs (Intel Xeon).", "r²SCAN-D3 single point, 6 runs (80 to 83 atoms): 19 to 39 s each on 16 vCPUs (AMD EPYC, Intel Xeon).", "HSE06 single point, 6 runs (80 to 83 atoms): 228 to 592 s each on 16 vCPUs (AMD EPYC)."]}